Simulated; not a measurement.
{"formula": "BaZn(SO4)2", "space_group": "P-3", "property": "electronic permittivity and Born charges", "method": {"name": "HSE06 perturbation theory, with the ions held, on the structure from r²SCAN", "program": "dft", "known_error": "In our tests of HSE06 on 19 crystals without moments, the electronic permittivity was typically 2% from the measured one, and at worst 35% too low."}, "notes": ["The indices and the reflectance, at normal incidence, hold well below the gap and above the vibrations, and the polarisability is by Clausius and Mossotti's relation. A single permittivity is a mean over directions, and the single index and the reflectance follow from the mean electronic permittivity. The principal indices are listed lowest first, and the birefringence is their spread.", "Tensors have x along a and y in the plane of a and b, and a Born tensor is that of the atom at its site's listed position, with a row for each direction of the field. An element's sites are numbered in the structure's order.", "The structure's stability wasn't tested in HSE06.", "The remaining notes are on the crystal's structure and ground state.", "The gap in r²SCAN is typically 20 to 30% too narrow, by our tests."], "structure": {"cell": {"a": 4.948, "c": 7.542}, "sites": [["Ba", "1a", 0, 0, 0], ["Zn", "1b", 0, 0, 0.5], ["S", "2d", "1/3", "2/3", 0.2684], ["O", "2d", "1/3", "2/3", 0.0711], ["O", "6g", 0.0791, 0.3592, 0.3278]], "relaxed_in": "r²SCAN", "starting_structure": "a calculated one from the Alexandria database"}, "values": {"electronic_permittivity": 2.64, "refractive_index": 1.63, "principal_refractive_indices": [1.62, 1.629, 1.629], "birefringence": 0.009, "reflectance_below_the_gap": 0.057, "electronic_polarisability_Å3_per_formula_unit": 13.5, "electronic_permittivity_tensor": [[2.65, 0, 0], [0, 2.65, 0], [0, 0, 2.62]], "born_charges_e": [{"site": "Ba", "mean": 2.68, "tensor": [[2.71, 0.07, 0], [-0.07, 2.71, 0], [0, 0, 2.63]]}, {"site": "Zn", "mean": 2.64, "tensor": [[2.59, 0.31, 0], [-0.31, 2.59, 0], [0, 0, 2.75]]}, {"site": "S", "mean": 3.63, "tensor": [[3.77, -0.43, 0], [0.43, 3.77, 0], [0, 0, 3.35]]}, {"site": "O1", "mean": -1.56, "tensor": [[-1.29, 0.04, 0], [-0.04, -1.29, 0], [0, 0, -2.1]]}, {"site": "O2", "mean": -1.58, "tensor": [[-1.02, -0.2, 0.08], [-0.32, -2.4, 0.45], [0.1, 0.46, -1.31]]}]}, "ground_state": {"method": "r²SCAN", "program": "dft", "energy_above_hull_meV_per_atom": 9, "magnetic_order": "none"}, "run_times": {"this_property": ["HSE06 single point (12 atoms, 18 k-points): 8 s on 16 vCPUs (AMD EPYC).", "HSE06 DFPT permittivity and Born charges with their ground state (12 atoms, 18 k-points, further k-points of its own for the field's response): 28 s on 16 vCPUs (AMD EPYC).", "Together these used 9.6 vCPU-minutes."]}}